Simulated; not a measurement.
{"material": "amorphous Ge₀.₆Al₀.₄O₁.₈ on GaN", "family": "amorphous insulators on GaN and silicon carbide", "design": {"channel": "GaN", "host": "Ge", "guest": "Al", "share": 0.4, "nitrogen": 0}, "what": "one cell of amorphous Ge₀.₆Al₀.₄O₁.₈", "formula": "Al16Ge24O72", "method": "Quenched from the melt with the learned potential PET-MAD, which also gave the vibrations, and relaxed with its cell in r²SCAN (our DFT code). The gap with vibrations is from one snapshot, so its difference from the gap at rest is noisy. A gap is at Γ. It passes over one filled level for every 20 anions, and up to as many empty ones that are spread over fewer than ten atoms. The optical permittivity is from r²SCAN in VASP.", "check_against_measurements": {"summary": "Barriers for holes were compared with 18 photoemission values from three groups, mostly of simple oxides on GaN. A change of insulator within one group's values was 0.63 eV off, against 1.03 eV for predicting no change, but among the metal oxides alone it was hardly better than predicting no change. Barriers for electrons failed the same check (1.6 eV off, no better than no change), and oxynitrides, the interface's own dipole and the other properties are unchecked.", "properties": {"barrier for holes": {"bar": "missed, with an error in a change of 0.63 eV, where 0.5 was allowed and predicting no change gives 1.03", "least_change_taken_as_resolved": "0.65 eV"}}, "failed": {"barrier for electrons": "an error in a change of 1.63 eV, against a bar of 0.50 and 1.60 for predicting no change"}}, "known_limit": "Against 12 measured cases on GaN and SiC, ten of this method's conduction edges were within about 0.8 eV, as often high as low. MgO's was about 3 eV too low, and that of an oxide of Al and Ti 1.5 eV too high. So a change in the barrier for electrons between insulators was no better than predicting none.", "caveats": ["By our own rule, a cell is partly crystallised if its cations' strongest Bragg peak is over half a perfect crystal's. Glassy ones have 0.15 to 0.4 of it, and some lie between.", "The hybrid's gaps of these glasses can miss those of real films by about 2 eV either way. Silica's is 9.9 eV against a measured 8.9 (Afanas'ev and Stesmans, 2000), and MgO's barriers on GaN are 2.3 eV for holes and 0.1 for electrons, against a measured 1.2 and 2.8 (Supardan and colleagues, 2019)."], "quench_ps": 14.1, "partly_crystallised": false, "density_g_cm3": 3.301, "optical_permittivity_zz": 2.515, "gap_ev": {"r2scan": 3.732, "hse06": 4.905, "dielectric_dependent_pbe0": 7.226, "dielectric_dependent_pbe0_with_vibrations": 6.917}, "cations": {"Al": {"anions_around": 4.188, "median_bond_angstrom": 1.768}, "Ge": {"anions_around": 4.25, "median_bond_angstrom": 1.755}}, "largest_force_left_ev_angstrom": 0.036, "structure_from_learned_potential": {"lattice_angstrom": [[11.879, 0.0, 0.0], [0.0, 11.879, 0.0], [0.0, 0.0, 11.879]], "sites_fractional": [["Ge", 0.1129, 0.0561, 0.5002], ["Al", 0.7285, 0.286, 0.0541], ["O", 0.7986, 0.1942, 0.1507], ["Ge", 0.9881, 0.0487, 0.7284], ["O", 0.1209, 0.1991, 0.4873], ["O", 0.4137, 0.207, 0.1059], ["Ge", 0.3481, 0.2613, 0.3461], ["Ge", 0.5625, 0.8974, 0.1956], ["Ge", 0.4279, 0.2634, 0.6104], ["O", 0.1095, 0.1085, 0.8245], ["Ge", 0.9041, 0.6815, 0.3285], ["O", 0.0999, 0.9099, 0.7227], ["O", 0.085, 0.009, 0.3616], ["O", 0.357, 0.5928, 0.8891], ["O", 0.4919, 0.0632, 0.9157], ["O", 0.1471, 0.4457, 0.4857], ["O", 0.3288, 0.2934, 0.4971], ["O", 0.6144, 0.0534, 0.1761], ["O", 0.5369, 0.5944, 0.2885], ["Ge", 0.4811, 0.6511, 0.1712], ["O", 0.4516, 0.9688, 0.1102], ["O", 0.2422, 0.371, 0.0874], ["O", 0.8132, 0.2975, 0.9249], ["Ge", 0.3172, 0.888, 0.1016], ["O", 0.9416, 0.4341, 0.0688], ["Ge", 0.5277, 0.8642, 0.4616], ["O", 0.2058, 0.7741, 0.826], ["O", 0.7126, 0.4171, 0.112], ["O", 0.3787, 0.1459, 0.6753], ["O", 0.1902, 0.1311, 0.0803], ["O", 0.6584, 0.8261, 0.1141], ["Ge", 0.5132, 0.1056, 0.0722], ["Ge", 0.5915, 0.2551, 0.4183], ["Al", 0.45, 0.5335, 0.9823], ["O", 0.476, 0.1921, 0.3436], ["O", 0.2941, 0.7381, 0.6202], ["Ge", 0.2833, 0.2415, 0.0457], ["Ge", 0.541, 0.3875, 0.7984], ["O", 0.2443, 0.9442, 0.2102], ["Al", 0.7949, 0.2559, 0.7744], ["Al", 0.6089, 0.1392, 0.8679], ["Ge", 0.3354, 0.6816, 0.4932], ["O", 0.215, 0.6709, 0.4105], ["O", 0.8018, 0.7462, 0.4151], ["O", 0.9925, 0.6053, 0.4166], ["O", 0.9095, 0.1717, 0.7459], ["Al", 0.4788, 0.4933, 0.3785], ["O", 0.7069, 0.1822, 0.3759], ["O", 0.4808, 0.9842, 0.5275], ["Ge", 0.7474, 0.502, 0.6922], ["Al", 0.2336, 0.8502, 0.6877], ["O", 0.2884, 0.9742, 0.9674], ["O", 0.4095, 0.5553, 0.4905], ["O", 0.4984, 0.4049, 0.9362], ["Al", 0.1681, 0.069, 0.2273], ["Al", 0.1532, 0.0439, 0.9624], ["O", 0.8471, 0.0179, 0.2565], ["Al", 0.7308, 0.106, 0.2574], ["Ge", 0.0609, 0.8432, 0.8506], ["O", 0.6144, 0.5057, 0.7584], ["Al", 0.9736, 0.9415, 0.2809], ["O", 0.0573, 0.3481, 0.8764], ["O", 0.9186, 0.943, 0.8078], ["O", 0.8445, 0.5759, 0.2441], ["O", 0.7353, 0.574, 0.5652], ["O", 0.9923, 0.0325, 0.582], ["O", 0.0724, 0.9233, 0.9703], ["O", 0.9852, 0.185, 0.0262], ["O", 0.4286, 0.3731, 0.7061], ["O", 0.7158, 0.0576, 0.8253], ["Ge", 0.3191, 0.7294, 0.9117], ["Al", 0.3671, 0.0176, 0.609], ["O", 0.241, 0.1876, 0.2862], ["O", 0.5544, 0.6365, 0.0366], ["O", 0.8015, 0.3692, 0.6832], ["O", 0.7916, 0.6277, 0.024], ["O", 0.2719, 0.7569, 0.0514], ["Ge", 0.9561, 0.3211, 0.9774], ["O", 0.6183, 0.1978, 0.0075], ["Al", 0.1781, 0.3191, 0.5428], ["Al", 0.6851, 0.7245, 0.014], ["O", 0.4147, 0.7828, 0.4198], ["Al", 0.3997, 0.9535, 0.87], ["O", 0.0307, 0.026, 0.1669], ["Al", 0.7962, 0.9556, 0.8908], ["O", 0.7482, 0.8037, 0.8908], ["O", 0.5629, 0.2344, 0.5617], ["O", 0.9773, 0.7246, 0.8532], ["O", 0.4416, 0.7918, 0.1897], ["Ge", 0.904, 0.0857, 0.1091], ["O", 0.2313, 0.9825, 0.5556], ["O", 0.6306, 0.263, 0.7902], ["Ge", 0.1279, 0.5539, 0.3914], ["O", 0.2767, 0.2334, 0.898], ["O", 0.5843, 0.3976, 0.401], ["O", 0.3809, 0.5491, 0.12], ["O", 0.3669, 0.4045, 0.2996], ["Ge", 0.7458, 0.7202, 0.5469], ["O", 0.6169, 0.7902, 0.5528], ["O", 0.8298, 0.9948, 0.0253], ["Al", 0.2748, 0.4651, 0.1921], ["O", 0.1555, 0.5151, 0.2531], ["O", 0.966, 0.7985, 0.2675], ["Ge", 0.1552, 0.2559, 0.8148], ["O", 0.8245, 0.5772, 0.7926], ["O", 0.5984, 0.9064, 0.3373], ["O", 0.824, 0.7754, 0.6613], ["Ge", 0.8217, 0.5164, 0.1125], ["O", 0.4385, 0.8168, 0.9034], ["O", 0.1868, 0.3063, 0.6867], ["Ge", 0.8416, 0.7214, 0.7977], ["O", 0.3474, 0.9391, 0.7339]]}, "structure_after_r2scan": {"lattice_angstrom": [[11.987, 0.179, -0.109], [0.179, 11.65, -0.138], [-0.109, -0.138, 11.99]], "sites_fractional": [["Ge", 0.1152, 0.0472, 0.5026], ["Al", 0.728, 0.2876, 0.0506], ["O", 0.802, 0.1944, 0.1453], ["Ge", 0.9918, 0.043, 0.7239], ["O", 0.1369, 0.1898, 0.5026], ["O", 0.4115, 0.2146, 0.1041], ["Ge", 0.3495, 0.2644, 0.3473], ["Ge", 0.5619, 0.9012, 0.196], ["Ge", 0.434, 0.2617, 0.6076], ["O", 0.1145, 0.1098, 0.8209], ["Ge", 0.9032, 0.6808, 0.3294], ["O", 0.0964, 0.9084, 0.7216], ["O", 0.0888, 0.0098, 0.3613], ["O", 0.3582, 0.5895, 0.8897], ["O", 0.4954, 0.0599, 0.9184], ["O", 0.1504, 0.4349, 0.4698], ["O", 0.3338, 0.2964, 0.4972], ["O", 0.6159, 0.0568, 0.1768], ["O", 0.5412, 0.5941, 0.2914], ["Ge", 0.4894, 0.6508, 0.1724], ["O", 0.4512, 0.9747, 0.1117], ["O", 0.2355, 0.3801, 0.0952], ["O", 0.8083, 0.2916, 0.9225], ["Ge", 0.3191, 0.8922, 0.1013], ["O", 0.9358, 0.423, 0.0708], ["Ge", 0.519, 0.8581, 0.4575], ["O", 0.2041, 0.7731, 0.8233], ["O", 0.709, 0.4217, 0.1091], ["O", 0.3761, 0.1504, 0.6723], ["O", 0.1854, 0.1407, 0.0835], ["O", 0.6586, 0.8283, 0.1144], ["Ge", 0.5133, 0.11, 0.0735], ["Ge", 0.5916, 0.2492, 0.4191], ["Al", 0.4544, 0.5347, 0.9832], ["O", 0.4762, 0.1887, 0.3425], ["O", 0.3212, 0.7476, 0.6338], ["Ge", 0.2781, 0.2485, 0.0481], ["Ge", 0.5409, 0.3938, 0.7931], ["O", 0.2492, 0.9494, 0.2116], ["Al", 0.7848, 0.2341, 0.7745], ["Al", 0.6033, 0.1424, 0.8705], ["Ge", 0.3336, 0.6872, 0.5022], ["O", 0.1936, 0.6804, 0.4595], ["O", 0.803, 0.7431, 0.4198], ["O", 0.9897, 0.5913, 0.4077], ["O", 0.9128, 0.1682, 0.7449], ["Al", 0.4806, 0.4952, 0.3786], ["O", 0.7099, 0.1817, 0.3725], ["O", 0.4778, 0.9771, 0.5358], ["Ge", 0.7471, 0.4914, 0.69], ["Al", 0.2346, 0.8543, 0.6894], ["O", 0.2853, 0.9818, 0.9722], ["O", 0.4039, 0.5566, 0.4853], ["O", 0.5041, 0.4057, 0.9312], ["Al", 0.1688, 0.0754, 0.2282], ["Al", 0.1454, 0.0516, 0.9639], ["O", 0.8506, 0.0151, 0.2507], ["Al", 0.7369, 0.1092, 0.2514], ["Ge", 0.0585, 0.8411, 0.8479], ["O", 0.6159, 0.5101, 0.7551], ["Al", 0.9789, 0.9425, 0.2805], ["O", 0.0532, 0.3476, 0.8792], ["O", 0.918, 0.9405, 0.803], ["O", 0.8365, 0.5857, 0.2368], ["O", 0.7392, 0.5613, 0.5626], ["O", 0.993, 0.0287, 0.5767], ["O", 0.0723, 0.926, 0.9661], ["O", 0.9834, 0.1702, 0.0119], ["O", 0.4313, 0.3802, 0.6975], ["O", 0.7231, 0.0741, 0.8251], ["Ge", 0.3174, 0.7294, 0.9107], ["Al", 0.3649, 0.0145, 0.6147], ["O", 0.2391, 0.1943, 0.2906], ["O", 0.5587, 0.6366, 0.0379], ["O", 0.7901, 0.351, 0.6847], ["O", 0.7924, 0.6255, 0.0153], ["O", 0.2719, 0.7602, 0.0488], ["Ge", 0.9512, 0.3125, 0.9709], ["O", 0.6159, 0.2003, 0.0097], ["Al", 0.1851, 0.3192, 0.5467], ["Al", 0.6859, 0.727, 0.0109], ["O", 0.4018, 0.7829, 0.4154], ["Al", 0.3944, 0.9573, 0.8764], ["O", 0.0333, 0.0269, 0.1681], ["Al", 0.7985, 0.9573, 0.8847], ["O", 0.7476, 0.8046, 0.8872], ["O", 0.5659, 0.2222, 0.5597], ["O", 0.9776, 0.7207, 0.8466], ["O", 0.4446, 0.7941, 0.1872], ["Ge", 0.9057, 0.0799, 0.1038], ["O", 0.231, 0.9681, 0.5621], ["O", 0.6209, 0.2607, 0.788], ["Ge", 0.1322, 0.56, 0.3979], ["O", 0.2739, 0.2405, 0.9014], ["O", 0.5823, 0.3952, 0.4108], ["O", 0.3898, 0.5492, 0.1197], ["O", 0.3726, 0.4061, 0.2982], ["Ge", 0.742, 0.7101, 0.5443], ["O", 0.608, 0.7722, 0.5406], ["O", 0.8298, 0.9878, 0.0215], ["Al", 0.2831, 0.4758, 0.1941], ["O", 0.1812, 0.5511, 0.2625], ["O", 0.9694, 0.7968, 0.2764], ["Ge", 0.1551, 0.2598, 0.8124], ["O", 0.8287, 0.5679, 0.7877], ["O", 0.5885, 0.9064, 0.3389], ["O", 0.8116, 0.7715, 0.6623], ["Ge", 0.8193, 0.5164, 0.1083], ["O", 0.4341, 0.817, 0.906], ["O", 0.1842, 0.3226, 0.6913], ["Ge", 0.8402, 0.7152, 0.7949], ["O", 0.3399, 0.9493, 0.7429]]}, "run_times": ["r²SCAN and HSE06 on the channel's crystal in our DFT code (4 atoms): 11 s on 16 vCPUs (Intel Xeon).", "melt, quench and vibrations of the glass with PET-MAD, 6 runs (112 atoms): 2,410 to 2,509 s each on 4 vCPUs (AMD EPYC).", "r²SCAN relaxation of the glass in our DFT code, 6 runs (112 atoms): 117 to 485 s each on 16 vCPUs (AMD EPYC, Intel Xeon).", "levels of the glass in our DFT code, once with HSE06 and twice with dielectric-dependent PBE0, 6 runs (112 atoms): 287 to 1,444 s each on 16 vCPUs (AMD EPYC, Intel Xeon).", "melt and quench of the insulator on the channel with PET-MAD, 10 runs (303 atoms): 729 to 2,668 s each on 16 vCPUs (AMD EPYC, Intel Xeon).", "r²SCAN relaxation of the stack in our DFT code, 10 runs (393 atoms): 358 to 1,176 s each on 16 vCPUs (AMD EPYC, Intel Xeon)."]}